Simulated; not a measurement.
{"formula": "CsLiRu2O8", "space_group": "C2/m", "property": "a calculation that gave no result", "of": {"calculation": "magnetocrystalline anisotropy", "settings": {"functional": "r2SCAN", "self-consistent": false}}, "method": {"name": "magnetocrystalline anisotropy, for the crystal as relaxed in r²SCAN", "program": "dft"}, "notes": ["The remaining notes are on the crystal's structure and ground state.", "Without a U, r²SCAN can turn an insulating oxide or halide with moments into a metal.", "r²SCAN can give a metal moments that are too large, or that the real one lacks, and can choose the wrong order."], "caution": "The crystal's structure or ground state is in some doubt; see the notes after the results.", "structure": {"cell": {"a": 8.579, "b": 5.845, "c": 8.46, "beta": 98.83}, "sites": [["Cs", "2a", 0, 0, 0], ["Li", "2c", 0, 0, 0.5], ["Ru", "4i", 0.391, 0, 0.6901], ["O", "4i", 0.2407, 0, 0.5316], ["O", "4i", 0.3293, 0, 0.8749], ["O", "8j", -0.0042, 0.2577, 0.3219]], "relaxed_in": "r²SCAN", "starting_structure": "a calculated one from the Alexandria database"}, "ground_state": {"method": "r²SCAN", "program": "dft", "energy_above_hull_meV_per_atom": 42, "magnetic_order": "ferromagnetic", "kind_of_order_is_decided_in_this_method": false}, "notes_on_the_results": {"notes": ["The anisotropy is not settled, since the spins' response to spin–orbit coupling could not be solved.", "The remaining notes are on the crystal's structure and ground state.", "The magnetic order is undecided, since the lowest states are too close to rank with confidence.", "The ground state leaves out spin–orbit coupling, which is strong on Ru, and can change or remove the moments, and with them the order and any gap."]}, "run_times": {"this_calculation": ["r²SCAN single point with force-theorem magnetic anisotropy, stopped by an error (12 atoms, 196 k-points, spin-polarised): 20 s on 16 vCPUs (AMD EPYC)."]}}